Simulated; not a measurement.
{"material": "amorphous Ni₈₀P₂₀", "nominal_atomic_percent": {"Ni": 80, "P": 20}, "how_its_cells_were_made": "The learned potential PET-MAD-S 1.6 cooled 6 melts of about 100 atoms (starting temperature 1500 to 1800 K) at 17 to 20 K/ps, with its pressure corrected to DFT's, to 45% of their starting temperature, and then to 300 K in a few ps. VASP, in r²SCAN at one k-point, with collinear spin from a ferromagnetic start, then relaxed each glass's atoms and volume at 0 K. So fast a quench leaves more disorder than a real glass has, and the composition may really crystallise or unmix.", "cell": "Number 5 of 6. One cell's values scatter about the glass's.", "atoms_in_the_cell": {"Ni": 80, "P": 20}, "structure": {"method": "A learned potential's quench, relaxed in r²SCAN by VASP.", "cubic_cell_side_angstrom": 10.264, "positions_angstrom": {"Ni": [[5.13, 4.27, 0.82], [9.58, 0.95, 6.86], [6.23, 4.68, 5.5], [1.22, 7.37, 7.71], [7.13, 9.29, 4.42], [5.63, 6.56, 3.95], [4.3, 1.05, 2.88], [0.15, 4.5, 5.35], [3.83, 5.83, 2.2], [4.12, 9.77, 0.98], [9.65, 3.17, 3.45], [7.58, 2.01, 8.13], [0.13, 6.91, 9.69], [9.47, 7.57, 3.65], [2.18, 5.77, 6.19], [8.26, 4.16, 1.46], [6.36, 2.76, 2.44], [9.2, 9.07, 5.82], [8.52, 9.52, 2.48], [6.22, 6.52, 7.07], [3.08, 9.58, 5.93], [6.02, 0.24, 9.66], [1.95, 5.07, 8.56], [7.88, 5.09, 3.71], [5.25, 2.6, 4.63], [9.13, 3.53, 9.45], [6.42, 0.38, 1.84], [0.06, 9.53, 8.81], [7.93, 9.88, 8.19], [1.76, 5.33, 0.97], [10.02, 6.75, 5.93], [2.37, 7.63, 0.02], [8.65, 7.54, 7.74], [0.12, 8.78, 0.99], [7.66, 7.09, 5.24], [6.52, 6.02, 1.68], [0.42, 3.12, 7.51], [0.6, 3.23, 1.37], [3.24, 7.23, 4.23], [3.74, 6.95, 8.12], [8.01, 5.99, 9.58], [8.28, 3.08, 5.72], [1.88, 4.45, 3.33], [3.11, 3.43, 10.09], [2.58, 1.6, 1.27], [1.7, 2.09, 3.4], [8.8, 6.94, 1.4], [9.77, 5.34, 7.83], [3.59, 1.07, 9.14], [2.62, 9.21, 8.31], [1.81, 1.02, 7.37], [5.37, 2.87, 8.82], [10.08, 5.37, 2.65], [9.02, 0.88, 4.32], [7.2, 2.13, 0.23], [3.89, 4.74, 4.57], [5.55, 5.61, 9.13], [1.4, 7.38, 2.43], [1.86, 10.03, 0.1], [7.08, 0.86, 6.07], [5.21, 8.78, 3.0], [0.37, 0.81, 1.74], [7.31, 4.4, 7.72], [5.21, 9.91, 7.41], [1.16, 1.97, 9.61], [4.21, 4.34, 7.14], [8.55, 0.13, 0.24], [1.07, 0.44, 5.04], [6.41, 8.03, 8.85], [3.78, 3.32, 2.53], [4.8, 7.36, 0.44], [6.89, 8.51, 0.93], [2.41, 9.77, 3.0], [2.28, 3.08, 5.66], [5.07, 0.17, 4.93], [5.12, 8.23, 5.65], [1.24, 8.33, 4.88], [4.84, 1.88, 0.73], [4.13, 1.77, 6.77], [8.49, 1.73, 2.11]], "P": [[1.12, 6.22, 4.28], [3.42, 8.0, 2.08], [6.07, 2.81, 6.7], [0.12, 2.36, 5.37], [2.61, 2.98, 8.01], [4.31, 6.28, 6.03], [5.59, 4.56, 3.19], [9.96, 5.09, 0.43], [3.2, 1.23, 4.77], [6.94, 4.13, 9.89], [7.01, 8.74, 6.63], [4.49, 8.97, 9.24], [9.47, 1.38, 8.99], [0.24, 9.51, 3.27], [0.89, 9.3, 6.8], [7.33, 7.61, 2.96], [3.56, 5.62, 10.02], [6.9, 1.16, 3.84], [8.42, 5.25, 6.04], [8.61, 8.28, 9.82]]}}, "density": {"method": "The volume that VASP's r²SCAN gave after the learned potential's quench.", "known_error": "Against 31 measured amorphous metals it was 3% high on average, and its root-mean-square error in a change was 9%.", "g_per_cm3": 8.16}}